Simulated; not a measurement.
{"material": "amorphous Zr₆₇B₁₉La₁₄", "nominal_atomic_percent": {"B": 19.0, "La": 14.0, "Zr": 67.0}, "how_its_cells_were_made": "The learned potential PET-MAD-S 1.6 cooled 6 melts of about 100 atoms (starting temperature 4000 to 4500 K) at 110 to 120 K/ps, with its pressure corrected to DFT's, to 45% of their starting temperature, and then to 300 K in a few ps. VASP, in r²SCAN at one k-point, without spin, then relaxed each glass's atoms and volume at 0 K. So fast a quench leaves more disorder than a real glass has, and the composition may really crystallise or unmix.", "cell": "Number 3 of 6. One cell's values scatter about the glass's.", "atoms_in_the_cell": {"B": 18, "La": 14, "Zr": 65}, "structure": {"method": "A learned potential's quench, relaxed in r²SCAN by VASP.", "cubic_cell_side_angstrom": 12.844, "positions_angstrom": {"B": [[4.39, 1.95, 8.32], [1.56, 2.56, 3.26], [3.41, 6.41, 11.57], [12.76, 8.9, 8.07], [12.02, 4.2, 6.21], [3.98, 4.48, 5.27], [7.89, 0.88, 8.66], [11.59, 8.19, 12.7], [10.5, 1.85, 8.62], [10.54, 4.33, 5.34], [10.58, 6.54, 9.17], [12.06, 12.27, 11.78], [8.98, 2.0, 7.8], [12.03, 8.39, 6.57], [11.15, 2.57, 9.98], [5.58, 4.17, 4.69], [4.98, 9.92, 0.01], [11.11, 10.58, 2.35]], "La": [[6.51, 1.53, 3.1], [2.84, 7.74, 8.96], [7.81, 9.97, 5.49], [7.66, 5.91, 12.68], [8.73, 6.75, 5.49], [7.8, 10.73, 9.5], [8.94, 7.98, 1.86], [9.85, 3.16, 0.55], [7.66, 6.1, 9.06], [1.75, 3.72, 0.45], [5.03, 9.06, 6.97], [1.56, 5.51, 2.94], [5.99, 8.0, 11.01], [6.08, 0.94, 10.84]], "Zr": [[3.29, 4.13, 7.95], [4.96, 6.63, 4.08], [3.74, 1.07, 0.34], [3.03, 11.0, 1.24], [0.6, 10.91, 3.47], [3.07, 8.8, 11.95], [2.7, 6.44, 5.89], [5.6, 8.67, 1.88], [10.79, 12.33, 4.41], [4.33, 5.86, 0.83], [5.97, 3.17, 0.32], [4.82, 4.64, 10.63], [5.59, 11.96, 4.8], [9.62, 7.81, 11.12], [6.85, 4.88, 2.72], [9.86, 5.11, 3.1], [11.5, 5.82, 0.61], [12.66, 2.0, 11.71], [9.96, 0.28, 10.84], [5.46, 12.69, 7.92], [12.5, 7.89, 10.4], [11.46, 4.93, 10.63], [1.2, 7.09, 0.09], [1.58, 3.58, 5.49], [0.33, 10.21, 0.14], [1.32, 8.81, 5.78], [5.58, 5.51, 6.76], [1.75, 10.6, 8.88], [0.19, 3.22, 8.42], [10.17, 4.33, 7.84], [8.68, 11.29, 2.55], [3.23, 0.49, 3.47], [4.48, 11.26, 10.96], [12.18, 6.3, 4.9], [7.91, 0.69, 6.05], [2.3, 0.93, 7.64], [2.3, 8.29, 2.63], [1.66, 5.22, 10.48], [3.87, 9.75, 4.09], [9.82, 12.33, 7.82], [11.63, 10.62, 9.86], [12.5, 0.37, 9.11], [3.94, 3.48, 2.98], [4.74, 2.13, 5.89], [12.73, 6.3, 7.83], [6.59, 2.92, 8.2], [11.18, 0.01, 1.25], [12.39, 11.02, 6.77], [0.99, 0.78, 1.68], [5.72, 11.79, 1.46], [10.86, 9.38, 4.66], [7.36, 10.33, 12.54], [2.84, 11.52, 6.1], [12.06, 3.24, 3.43], [8.75, 2.79, 10.2], [8.2, 0.42, 0.42], [11.0, 1.92, 6.24], [10.23, 8.56, 8.02], [2.89, 2.17, 10.23], [9.41, 1.84, 3.39], [7.99, 3.7, 5.55], [10.35, 10.41, 12.74], [12.07, 8.23, 2.24], [1.62, 12.44, 11.4], [0.61, 0.85, 4.83]]}}, "density": {"method": "The volume that VASP's r²SCAN gave after the learned potential's quench.", "known_error": "Against 31 measured amorphous metals it was 3% high on average, and its root-mean-square error in a change was 9%.", "g_per_cm3": 6.32}, "resistivity": {"method": "Calculated by the Kubo–Greenwood formula, in r²SCAN without spin, by our plane-wave PAW DFT code, at 500 eV on a shifted 3×3×3 mesh. The formula's delta function is broadened to a half-width of 0.1 eV at 1/e of its height. The conductivity is averaged over the axes. The structure is VASP's relaxed one, with no thermal motion, so the temperature enters only by the Fermi function. Spin–orbit coupling, localisation beyond the cell, and a real sample's impurities, voids and surfaces are left out.", "known_error": "It narrowly missed our bar on 93 measured amorphous metals with under 40% of Mn, Fe and Co. It was about 10% low on average, and the root-mean-square error of the logarithm was 26% (32% among films), against 53% for one constant. By a split made afterwards, the 71 that are based on transition metals give 21% against 28%, with 83% of clearly different pairs in the right order, where our bar is 85%. All ten that measure over 300 µΩ cm came out at 0.4 to 0.7 of that. Only one of the 93 held nitrogen, and none was a boride or phosphide of an early transition metal.", "cautions": ["Some of these results are doubtful; see the notes after them."], "at_300_k_microohm_cm": 167.0, "at_other_broadenings_microohm_cm": {"0.05 eV": 171.0, "0.2 eV": 161.0, "0.4 eV": 154.0}, "notes_on_the_results": {"cautions": ["In this cell, the program found no broadening at which the conductivity is level at 300 K.", "Among the checked alloys that were calculated at 100 to 200 µΩ cm, one constant did as well as this method (22%), so a small difference from another such alloy may not be real."]}}, "density_of_states": {"method": "Our sums over the same levels, in r²SCAN without spin, by our plane-wave PAW DFT code, each broadened by exp(−x²/s²) with s = 0.15 eV, and counting both spins.", "known_error": "It wasn't checked against measurements. A measured Sommerfeld coefficient is larger than the bare one, by the electrons' coupling to vibrations and spins.", "at_the_fermi_level_per_ev_and_atom": 0.94}, "run_times": ["r²SCAN ground state and Kubo–Greenwood sums in our DFT code (97 atoms): 350 s on 16 vCPUs (AMD EPYC)."]}